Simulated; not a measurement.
{"formula": "La2Sc2Pt2O", "space_group": "I4/mmm", "property": "optical response and colour of a metal", "method": {"name": "r²SCAN", "program": "dft", "known_error": "In our tests on 21 metals, its reflectance near 633 nm missed the measured one by 4 percentage points in the median, but by 19 to 28 in copper, TiN and AuAl₂, and in an earlier test by 38 in VN."}, "notes": ["The spectrum is that of independent particles, without local fields or spin–orbit coupling. The free electrons' damping isn't calculated, but taken as 0.1 eV. The transitions between bands are smeared by 0.1 eV, and their lifetimes, which would smooth peaks and dips, are left out.", "A reflectance is a flat surface's at normal incidence, and the colour is that of its mirror reflection in daylight. They and ε are means over polarisations. The film is free-standing and has that mean ε, and the sunlight is AM1.5G. The sphere is far smaller than the wavelength, and a value for a range is a mean over photon energy. The dip is the lowest clear local minimum from 390 to 750 nm, and its place is only rough.", "r²SCAN misplaces the f levels of La, so the transitions from or to them are unreliable.", "The lowest plasmon is taken as the first energy at which ε₁ rises through zero with an ε₂ under 2, or under 5 if that zero is sharp. The strongest peak of energy loss can lie far higher. Over 8 eV ε₁ often grazes zero, so the plasmon can be many eV wide, and another zero could have counted. Its energy hasn't been tested against measurement."], "values": {"unscreened_plasma_energy_of_free_electrons_eV": 3.57, "least_unscreened_plasma_energy_over_polarisations_eV": 3.34, "polarisation_of_plasmon_and_onset": "none, as they are those of the mean ε", "lowest_plasmon_eV": 11.95, "interband_onset_eV": null, "reflectance_percent": {"450 nm": 36, "550 nm": 54, "633 nm": 51, "650 nm": 50}, "permittivity_at_633_nm": {"ε1": 0.04, "ε2": 15}, "dip_in_reflectance": {"wavelength_nm": 430, "reflectance_percent": 32}, "interband_ε2": {"0.5 eV": 72, "0.75 eV": 31, "1 eV": 22, "1.25 eV": 23, "1.5 eV": 17, "2 eV": 15, "3 eV": 8.5, "5 eV": 7.8}, "colour_CIELAB": {"L*": 77, "a*": -7, "b*": 17, "C*": 18}, "sunlight_absorbed_by_an_opaque_piece_percent": 45, "daylight_through_a_10_nm_film_percent": 36, "width_of_hyperbolic_range_eV": 0.0, "absorption_of_a_small_sphere_in_water_um2_per_um3": {"400 to 700 nm": 23, "700 to 1350 nm": 7.4}, "mean_interband_ε2_from_800_to_2500_nm": 29}, "structure": {"cell": {"a": 4.425, "c": 14.878}, "sites": [["La", "4e", 0, 0, 0.1798], ["Sc", "4c", 0, 0.5, 0], ["Pt", "4e", 0, 0, 0.3791], ["O", "2a", 0, 0, 0]], "relaxed_in": "r²SCAN", "starting_structure": "a guess, made by putting other elements into another crystal's structure, and relaxing or resizing it with learned potentials"}, "ground_state": {"method": "r²SCAN", "program": "dft", "energy_above_hull_meV_per_atom": 0, "magnetic_order": "none"}, "notes_on_the_results": {"notes": ["The free electrons' plasma energy is 3.57 eV (3.7 across c and 3.3 along c). The mean ε₁ first rises through zero at 1.79 eV, but with an ε₂ of 13 that is too damped to count as a plasmon. The lowest zero that is sharp, or has little loss, is the plasmon at 11.95 eV.", "Up to 8 eV, the mean ε₂ of the transitions between bands has a local peak of 12 at 4.1 eV. It is already over 1 at 0.3 eV, the lowest energy that is looked at, so no onset is given. A clear window, in which it stays under 1 just above the plasmon, is looked for only where the plasmon lies under 5 eV.", "At 633 nm, by axis, ε is −4.6 + 15i across c and 9.4 + 14i along c. Depending on the polarisation, it reflects 56% across c and 42% along c, a contrast of 15 points by the unrounded values.", "Between 0.5 and 5 eV, a small sphere of it in water absorbs with its most prominent peak at 2.72 eV, where its cross-section for each volume is 34 μm² per μm³ and ε is −1.4 + 5.6i for the polarisation that absorbs most. By 5 eV that cross-section has risen further, to 65. The sphere's plasmon needs ε₁ near −3.5 and a small ε₂.", "From 1.62 eV to 2.83 eV, ε₁ is negative for one polarisation and positive for another, and that is the widest of several such stretches. But to count as hyperbolic it has to be larger in size than ε₂ in both, and no such range is 0.05 eV wide. Within that stretch it comes nearest at 2.52 eV, where ε is −3.3 + 6.4i across c and 4.5 + 8.4i along c."]}, "run_times": {"this_property": ["r²SCAN single point with independent-particle optics (7 atoms, 400 k-points, 86 empty bands, k·p interpolation between the k-points): 22 min on 4 vCPUs (AMD EPYC)."]}}